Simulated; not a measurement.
{"formula": "Hf5Ru4Cu", "space_group": "P4/mmm", "property": "plasma frequency and Fermi velocity", "method": {"name": "r²SCAN", "program": "The DFT code and BoltzTraP2 26.3.1", "known_error": "In our tests on 28 metals, its plasma frequencies missed the measured ones by 13% in the median and were mostly too high, most of all in the magnets Fe and FeSn, at 1.7 and 2.6 times the measured."}, "notes": ["BoltzTraP2 interpolated the bands from 814 irreducible k-points. The sums over the Fermi surface are at 300 K, without spin–orbit coupling. The plasma frequency is Drude's, unscreened. All electrons are taken to have one mean free path λ, which isn't calculated. Correlations that make electrons heavier are left out."], "structure": {"cell": {"a": 3.217, "c": 16.294}, "sites": [["Hf", "1a", 0, 0, 0], ["Hf", "2g", 0, 0, 0.1992], ["Hf", "2g", 0, 0, 0.3991], ["Ru", "2h", 0.5, 0.5, 0.0996], ["Ru", "2h", 0.5, 0.5, 0.2994], ["Cu", "1d", 0.5, 0.5, 0.5]], "relaxed_in": "r²SCAN", "starting_structure": "a calculated one from the Alexandria database"}, "values": {"plasma_frequency_eV": 3.81, "rms_fermi_velocity_1e5_m_per_s": 5.27, "resistivity_times_mean_free_path_1e-16_ohm_m2": 19.5, "lowest_plasma_frequency_eV": 2.96, "highest_plasma_frequency_eV": 4.18, "resistivity_times_mean_free_path_along_best_axis_1e-16_ohm_m2": 16.3, "resistivity_times_mean_free_path_along_worst_axis_1e-16_ohm_m2": 31.5}, "ground_state": {"method": "r²SCAN", "program": "dft", "energy_above_hull_meV_per_atom": 20, "magnetic_order": "none"}, "notes_on_the_results": {"notes": ["The plasma frequency is 4.18 eV in the ab plane and 2.96 along c, with a root mean square of 3.81. On their own k-mesh, these sums have 0.34 states per eV and atom at the Fermi level.", "The resistivity times λ is 16.3 × 10⁻¹⁶ Ω m² in the ab plane and 31.5 along c, with a harmonic mean of 19.5."]}, "run_times": {"this_property": ["r²SCAN single point with band energies (10 atoms, 288 k-points, bands at 56 k-points): 38 s on 4 vCPUs (Intel Xeon).", "r²SCAN single point with band energies, 6 runs (10 atoms, 288 k-points): from 13 s (bands at 132 k-points) to 55 s (bands at 320 k-points) on 16 vCPUs, summing to 3.4 min.", "BoltzTraP2, band interpolation and Boltzmann transport, 4 runs (10 atoms): from 5 s (8 bands, 56 irreducible k-points) to 11 s (9 bands, 814 irreducible k-points) on 4 vCPUs (AMD EPYC), summing to 29 s.", "Together these used 58 vCPU-minutes."]}}